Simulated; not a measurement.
{"material": "amorphous ErPrO₃ on AlGaAs₂", "family": "amorphous insulators on silicon, germanium and other cubic channels", "design": {"channel": "AlGaAs2", "host": "Pr", "guest": "Er", "share": 0.5, "nitrogen": 0}, "what": "band alignment of amorphous ErPrO₃ and AlGaAs₂(001), as the mean of 10 stacks", "method": "A stack is periodic, with two abrupt interfaces on AlGaAs₂(001), and has no native oxide, interlayer, hydrogen or fixed charge. Both of the channel's faces end in Al and Ga. The insulator has just enough extra anions to take the electrons of the faces' cut bonds. The channel is an unstrained, ordered cell of eight atoms, and not a random alloy. The insulator was melted and quenched between the faces by the learned potential PET-MAD, with every mass set to 25 u, under restraints that keep the channel whole, its back bonds free of anions, the anions apart and the film unpolarised. Then r²SCAN relaxed it for up to about eight steps at one k-point, with the channel's inner planes held, and lined up the two sides by the potentials at their atoms. The insulator's edges are medians over 6 cells of the glass alone, which PET-MAD quenched and r²SCAN relaxed. They are from PBE0 with 1/ε∞ of exact exchange, in one snapshot of PET-MAD's zero-point and 300 K vibrations. The channel's edges are HSE06's at r²SCAN's lattice, with the valence edge raised as spin–orbit coupling raises r²SCAN's. The code is our DFT code, but for the channel's lattice and spin–orbit shift and the glass's ε∞, which are VASP's. The optical permittivity is from r²SCAN in VASP.", "check_against_measurements": {"summary": "This method failed its check, against internal photoemission from one group on 12 channels and photoemission from seven groups on silicon. Between channels, a change in the insulator's conduction edge over the channel's valence edge was 0.68 eV off (root mean square), where 0.5 was allowed and predicting no change gives 0.70. A change of insulator was 0.69 eV off for electrons, against 0.64, and 0.87 for holes, against 0.92. Without silica, both were about twice as far off as predicting no change. Against internal photoemission, the conduction edges of insulators other than silica lay 0.5 eV too low on silicon, on average, and 0.5 eV too high on germanium. Barriers for holes were 0.7 eV too high on average, and Al₂O₃'s and HfO₂'s on silicon 0.9 to 2.3 eV too high. Nine of the alloy channels weren't compared, SiGe among them. The channel's gap, which the barrier for electrons subtracts, is unchecked, as are the density, the permittivity and the bonds.", "properties": {}}, "known_limit": "Where our DFT code holds a lanthanide's 4f shell in the core, it uses pslibrary's PAW files with an added f projector. That projector was set by agreement with VASP, so a repeat in VASP isn't wholly independent.", "caveats": ["The potential feels no long-range field, and it sets where the ions near the interface end up, and so the interface's dipole. Melting eight pairs again in r²SCAN moved their mean barriers by up to 0.7 eV, and the standard errors leave that out.", "A stack has a gap if r²SCAN gives it over 0.3 eV at its one k-point. The others are averaged in, and the mean is unsound if they are the majority.", "The learned potential treated Er as Y. DFT has Er with its 4f shell in the core, so the edges leave out any 4f levels.", "The learned potential treated Pr as La. DFT has Pr with its 4f shell in the core, so the edges leave out any 4f levels.", "By our own rule, a cell is partly crystallised if its cations' strongest Bragg peak is over half a perfect crystal's. Glassy ones have 0.15 to 0.4 of it, and some lie between.", "The hybrid's gaps of these glasses can miss those of real films by about 2 eV either way. Silica's is 9.9 eV against a measured 8.9 (Afanas'ev and Stesmans, 2000)."], "percent_of_stacks_with_a_gap": 100.0, "channel_gap_ev": 1.736, "values": {"electron_barrier_ev": 1.055, "hole_barrier_ev": 2.4, "insulator_gap_ev": 5.191, "density_g_cm3": 7.349, "optical_permittivity": 3.963}, "standard_errors_of_sampling": {"electron_barrier_ev": 0.112, "hole_barrier_ev": 0.096, "insulator_gap_ev": 0.107, "density_g_cm3": 0.063, "optical_permittivity": 0.027}, "standard_deviation_between_stacks_ev": 0.234, "with_the_glass_edges_from": {"r2scan": {"electron_barrier_ev": 0.476, "hole_barrier_ev": 1.468}, "hse06": {"electron_barrier_ev": 0.777, "hole_barrier_ev": 2.131}, "dielectric_dependent_pbe0_at_rest": {"electron_barrier_ev": 1.123, "hole_barrier_ev": 2.527}}, "partly_crystallised_but_counted_with_the_rest": {"stacks": "0 of 10", "cells_of_the_glass": "1 of 6"}, "definitions": "The barrier for holes is the channel's valence edge less the insulator's, and that for electrons is the insulator's conduction edge less the channel's. By our own rule, the glass's valence edge passes over one filled level for every 20 anions, which in oxides usually puts it 0.2 to 0.7 eV under the highest, and with nitrogen can put it further. Its conduction edge passes over up to as many empty levels that are spread over fewer than ten atoms.", "run_times": ["r²SCAN and HSE06 on the channel's crystal in our DFT code (8 atoms): 41 s on 16 vCPUs (AMD EPYC).", "melt, quench and vibrations of the glass with PET-MAD, 6 runs (95 atoms): 761 to 2,011 s each on 4 vCPUs (AMD EPYC, Intel Xeon).", "r²SCAN relaxation of the glass in our DFT code, 6 runs (95 atoms): 134 to 705 s each on 16 vCPUs (AMD EPYC, Intel Xeon).", "levels of the glass in our DFT code, once with HSE06 and twice with dielectric-dependent PBE0, 6 runs (95 atoms): 256 to 646 s each on 16 vCPUs (AMD EPYC, Intel Xeon).", "melt and quench of the insulator on the channel with PET-MAD, 10 runs (220 atoms): 600 to 1,286 s each on 16 vCPUs (AMD EPYC, Intel Xeon).", "r²SCAN relaxation of the stack in our DFT code, 10 runs (220 atoms): 329 to 765 s each on 16 vCPUs (AMD EPYC, Intel Xeon)."]}